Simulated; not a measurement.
{"formula": "NaCu(SO4)F", "space_group": "C2/c", "property": "electronic permittivity and Born charges", "method": {"name": "HSE06 perturbation theory, with the ions held, on the structure from r²SCAN, in its magnetic order", "program": "dft", "known_error": "In our tests of HSE06 on 15 magnetic insulators, beside four in which it gave no value or didn't finish, the electronic permittivity was typically 6% from the measured one, and no crystal's mean error was much over 10%, except in two compounds of Eu, whose values were 20 and 51% too high."}, "notes": ["The indices and the reflectance, at normal incidence, hold well below the gap and above the vibrations, and the polarisability is by Clausius and Mossotti's relation. A single permittivity is a mean over directions, and the single index and the reflectance follow from the mean electronic permittivity. The principal indices are listed lowest first, and the birefringence is their spread.", "Tensors have x along a and y in the plane of a and b, and a Born tensor is that of the atom at its site's listed position, with a row for each direction of the field. An element's sites are numbered in the structure's order.", "The structure's stability wasn't tested in HSE06.", "The remaining notes are on the crystal's structure and ground state.", "r²SCAN can choose the wrong magnetic order, or give one to a crystal that really has none."], "caution": "The crystal's structure or ground state is in some doubt; see the notes after the results.", "values": {"electronic_permittivity": 2.56, "refractive_index": 1.6, "principal_refractive_indices": [1.539, 1.623, 1.633], "birefringence": 0.094, "reflectance_below_the_gap": 0.053, "electronic_polarisability_Å3_per_formula_unit": 7.6, "electronic_permittivity_tensor": [[2.37, 0, -0.01], [0, 2.67, 0], [-0.01, 0, 2.63]], "born_charges_e": [{"site": "Na", "mean": 1.15, "tensor": [[1.17, 0, -0.04], [0, 1.2, 0], [-0.1, 0, 1.09]]}, {"site": "Cu", "mean": 2.22, "tensor": [[1.79, 0.23, -0.22], [0.2, 2.34, -0.19], [0.11, -0.1, 2.52]]}, {"site": "S", "mean": 3.63, "tensor": [[3.28, 0, 0.45], [0, 3.91, 0], [-0.41, 0, 3.7]]}, {"site": "O1", "mean": -1.52, "tensor": [[-1.39, 0.47, 0.28], [0.53, -1.78, -0.57], [0.42, -0.61, -1.38]]}, {"site": "O2", "mean": -1.46, "tensor": [[-1.34, -0.42, -0.57], [-0.4, -1.53, -0.55], [-0.36, -0.45, -1.51]]}, {"site": "F", "mean": -1.05, "tensor": [[-0.78, 0, 0.39], [0, -0.84, 0], [0.28, 0, -1.52]]}]}, "structure": {"cell": {"a": 6.784, "b": 8.517, "c": 6.839, "beta": 109.41}, "sites": [["Na", "4e", 0, 0.3508, 0.25], ["Cu", "4a", 0, 0, 0], ["S", "4e", 0, 0.6985, 0.25], ["O", "8f", 0.1148, 0.1982, 0.6453], ["O", "8f", 0.1488, 0.4006, 0.9059], ["F", "4e", 0, 0.0926, 0.25]], "relaxed_in": "r²SCAN", "starting_structure": "a calculated one from the Materials Project"}, "ground_state": {"method": "r²SCAN", "program": "dft", "energy_above_hull_meV_per_atom": 0, "magnetic_order": "antiferromagnetic"}, "notes_on_the_results": {"notes": ["The remaining notes are on the crystal's structure and ground state.", "Without a U, the gap in r²SCAN of a compound with moments on an open d shell can be several times too narrow."]}, "run_times": {"this_property": ["HSE06 single point (16 atoms, 24 k-points, spin-polarised): 26 s on 16 vCPUs (AMD EPYC).", "HSE06 DFPT permittivity and Born charges with their ground state (16 atoms, 24 k-points, further k-points of its own for the field's response, spin-polarised): 7.0 min on 16 vCPUs (AMD EPYC).", "Together these used 2.0 vCPU-hours."]}}